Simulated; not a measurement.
{"formula": "SrLaPd2Ge4", "space_group": "Amm2", "property": "orbital make-up of the electronic states", "method": {"name": "r²SCAN, with Löwdin's projections of the states", "program": "our DFT code", "known_error": "In our tests on 61 crystals, our DFT code and VASP agreed within 0.05 eV on a centre and 1 point on a share nine times in ten, but another choice of orbitals often changes a share by 10 to 60% of itself, and typically moves a centre by 0.1 eV, or by 0.3 for an early metal's d and 0.7 for a metal's p."}, "notes": ["Our DFT code projects the states on free atoms' orbitals, made orthogonal by Löwdin's method, and our own script averages over energy, so counts and shares are approximate.", "A shell's centre is the mean energy of the middle 80% of its filled states, over all its element's atoms, and its marks are the means around their 10% and 90% points. Its count includes its share of the bonds, so a formally empty shell has one too.", "Energies are from the Fermi level, and states are counted down to −12 eV, or −17 for La 5d, Ge 4s and Ge 4p. A shell may have gaps between its marks, so its centre is a mean and needn't be a level. Weight in a distant band can pull a mark far out, and the centre too.", "Densities of states are of both spins, and are converged to about 5%, except beside narrow peaks and in dips. Those at the Fermi level are averaged over about 0.1 eV, so beside a steep edge they take in its tail.", "The rest of the states lies in shells that aren't named, such as most elements' outer s, or in no orbital, as between the atoms. Most metals' empty p shells aren't projected on, so their neighbours' counts and shares take in part of that weight.", "The empty d shell of Sr is projected on for the shares, and not for the counts.", "The d shells of Sr and La are wide enough to take in part of the neighbours' states, so their weight in the filled states and at the Fermi level can be too high.", "The f shell of La is empty in the free atom, so its count is mixed in from other states, and its weight in the filled states and at the Fermi level depends much on the projection."], "values": {"filled_shells": {"La 5d": {"electrons_per_atom": 2.1, "centre_eV": -2.45, "lower_mark_eV": -8.1, "upper_mark_eV": -0.3}, "La 4f": {"electrons_per_atom": 0.2, "centre_eV": -1.73, "lower_mark_eV": -5.5, "upper_mark_eV": -0.2}, "Pd 4d": {"electrons_per_atom": 9.2, "centre_eV": -3.74, "lower_mark_eV": -5.3, "upper_mark_eV": -2.0}, "Ge 4s": {"electrons_per_atom": 1.5, "centre_eV": -8.6, "lower_mark_eV": -10.6, "upper_mark_eV": -3.0}, "Ge 4p": {"electrons_per_atom": 2.9, "centre_eV": -2.89, "lower_mark_eV": -6.5, "upper_mark_eV": -0.6}}, "states_at_the_fermi_level_per_eV_per_atom": 0.38, "mean_states_per_eV_per_atom_in_ranges_from_the_fermi_level": {"−1.5 to 0 eV": 0.5, "−0.3 to 0 eV": 0.43, "0 to 0.3 eV": 0.42, "0 to 1.5 eV": 0.35}, "shares_at_the_fermi_level_percent": {"Ge 4p": 43, "La 5d": 17, "Pd 4d": 16, "Sr 4d": 9, "Ge 4s": 7, "La 4f": 3, "the rest": 5}, "states_at_the_fermi_level_per_eV_per_atom_of_its_element": {"Sr 4d": 0.28, "La 5d": 0.52, "La 4f": 0.085, "Pd 4d": 0.24, "Ge 4s": 0.054, "Ge 4p": 0.33}}, "structure": {"cell": {"a": 4.312, "b": 4.456, "c": 17.852}, "sites": [["Sr", "2a", 0, 0, 0], ["La", "2b", 0.5, 0, 0.2154], ["Pd", "2a", 0, 0, 0.783], ["Pd", "2b", 0.5, 0, 0.427], ["Ge", "2a", 0, 0, 0.3551], ["Ge", "2a", 0, 0, 0.6454], ["Ge", "2b", 0.5, 0, 0.5681], ["Ge", "2b", 0.5, 0, 0.8562]], "relaxed_in": "r²SCAN", "starting_structure": "a calculated one from the Open Quantum Materials Database"}, "ground_state": {"method": "r²SCAN", "program": "our DFT code", "energy_above_hull_meV_per_atom": 22, "magnetic_order": "none"}, "notes_on_the_results": {"notes": ["Within 1.5 eV of the Fermi level the density of states, per eV and atom and averaged over about 0.1 eV, is highest (0.57) at the lower end of that range. Within 1.5 eV of the Fermi level it is lowest (0.28) at +1.00 eV."]}, "run_times": {"this_property": ["Our DFT code, r²SCAN single point with density of states, 2 runs (8 atoms, 8×8×8 k-mesh, 15×15×15 k-mesh for the density of states): 84 to 85 s each on 16 vCPUs (AMD EPYC).", "Of these, the runs added for the analysis of the shells (methods run: r²SCAN) used 22 vCPU-minutes.", "Of these, the runs added for the analysis of the Fermi level (methods run: r²SCAN) used 23 vCPU-minutes.", "A calculation may also rest on runs that weren't added for it."]}}